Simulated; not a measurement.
{"formula": "BaBi2CuS4", "space_group": "Cmcm", "property": "optical response and colour of a metal", "method": {"name": "r²SCAN+rVV10", "program": "dft", "known_error": "In our tests on 21 metals, its reflectance near 633 nm missed the measured one by 4 percentage points in the median, but by 19 to 28 in copper, TiN and AuAl₂, and in an earlier test by 38 in VN."}, "notes": ["The spectrum is that of independent particles, without local fields or spin–orbit coupling. The free electrons' damping isn't calculated, but taken as 0.1 eV. The transitions between bands are smeared by 0.1 eV, and their lifetimes, which would smooth peaks and dips, are left out.", "A reflectance is a flat surface's at normal incidence, and the colour is that of its mirror reflection in daylight. They and ε are means over polarisations. The film is free-standing and has that mean ε, and the sunlight is AM1.5G. The sphere is far smaller than the wavelength, and a value for a range is a mean over photon energy.", "The lowest plasmon is taken as the first energy at which ε₁ rises through zero with an ε₂ under 2, or under 5 if that zero is sharp. The strongest peak of energy loss can lie far higher."], "caution": "Some of these results are doubtful; see the notes after them.", "structure": {"cell": {"a": 4.369, "b": 12.823, "c": 13.891}, "sites": [["Ba", "4c", 0, 0.1178, 0.25], ["Bi", "8f", 0, 0.3728, 0.0515], ["Cu", "4c", 0, 0.851, 0.25], ["S", "4a", 0, 0, 0], ["S", "4c", 0, 0.433, 0.25], ["S", "8f", 0, 0.2665, 0.6184]], "relaxed_in": "r²SCAN+rVV10", "starting_structure": "a calculated one from the Alexandria database"}, "values": {"unscreened_plasma_energy_of_free_electrons_eV": 2.36, "least_unscreened_plasma_energy_over_polarisations_eV": 0.37, "polarisation_of_plasmon_and_onset": "along a", "lowest_plasmon_eV": 1.23, "interband_onset_eV": 0.46, "width_of_clear_window_above_plasmon_eV": 0.04, "reflectance_percent": {"450 nm": 48, "550 nm": 43, "633 nm": 38, "650 nm": 38}, "permittivity_at_633_nm": {"ε1": 17, "ε2": 6.8}, "interband_ε2": {"0.5 eV": 6.4, "0.75 eV": 5.5, "1 eV": 5.5, "1.25 eV": 0.73, "1.5 eV": 1.2, "2 eV": 7.2, "3 eV": 16, "5 eV": 7.2}, "colour_CIELAB": {"L*": 71, "a*": -1, "b*": -6, "C*": 6}, "sunlight_absorbed_by_an_opaque_piece_percent": 61, "daylight_through_a_10_nm_film_percent": 31, "width_of_hyperbolic_range_eV": 0.41, "absorption_of_a_small_sphere_in_water_um2_per_um3": {"400 to 700 nm": 7.7, "700 to 1350 nm": 3.7}, "mean_interband_ε2_from_800_to_2500_nm": 3.8}, "ground_state": {"method": "r²SCAN+rVV10", "program": "dft", "energy_above_hull_meV_per_atom": 109, "magnetic_order": "none"}, "notes_on_the_results": {"notes": ["The free electrons' plasma energy is 2.36 eV (3.9 along a, 1.0 along b and 0.4 along c). The plasmon is given for light polarised along a, where the crystal conducts best. With the transitions between bands, the lowest plasmon lies at 1.23 eV, where that polarisation's ε₁ rises through zero and ε₂, with the free electrons' part, is 1.8. By axis, the lowest plasmons are: 1.23 eV along a, none under 8 eV (a zero at 0.20 eV is too damped) along b and none under 8 eV (a zero at 3.19 eV is too damped) along c.", "Up to 8 eV, the mean ε₂ of the transitions between bands has local peaks of 6.8 at 0.8 eV and 19 at 2.8 eV. For light polarised along a, the ε₂ of the transitions between bands first reaches 1 at 0.46 eV. It stays under 1 from the plasmon up to 1.27 eV, which is a clear window of 0.04 eV, less than the transitions are smeared by.", "At 633 nm, by axis, ε is 11 + 5.9i along a, 17 + 4.0i along b and 21 + 10i along c. Depending on the polarisation, it reflects 32% along a, 38% along b and 45% along c, a contrast of 12 points by the unrounded values.", "Between 0.5 and 5 eV, a small sphere of it in water absorbs with its most prominent peak at 1.17 eV, where its cross-section for each volume is 17 μm² per μm³ and ε is −3.2 + 2.5i for the polarisation that absorbs most. By 5 eV that cross-section has risen further, to 73. The sphere's plasmon needs ε₁ near −3.5 and a small ε₂.", "From 0.3 eV, the lowest energy that is looked at, to 0.71 eV the crystal is hyperbolic: ε₁ is negative for one polarisation and positive for another, and in both larger in size than ε₂. The loss matters least at 0.44 eV, where ε is −59 + 18i along a, 21 + 13i along b and 14 + 0.81i along c. Its upper end is set by the negative ε₁, and just beyond it ε is −8.2 + 9.3i along a.", "Its free electrons move almost only along one direction. Such a metal often opens a gap by a Peierls distortion, which needs a larger cell or less symmetry than the relaxation allows.", "The remaining notes are on the crystal's structure and ground state.", "Spin–orbit coupling takes the ground state's density of states at the Fermi level from 0.15 to 0.19 per eV per atom."]}, "run_times": {"this_property": ["r²SCAN+rVV10 single point with independent-particle optics (16 atoms, 180 k-points, 90-point k-mesh for the optics, 204 bands, k·p interpolation between the k-points): 52 s on 16 vCPUs (AMD EPYC)."]}}